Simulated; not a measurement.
{"formula": "BP", "space_group": "R-3m", "property": "relaxed structure and formation energy", "method": {"name": "r²SCAN", "program": "dft", "known_error": "On compounds other than oxides and halides in our tests, it missed measured formation enthalpies by 0.06 eV per atom and volumes by 1.6% on average. Its competing phases and elements may have used one too. Put on one zero, their energies agreed within 0.13 meV per atom in nine of ten, but about one magnetic run in fifty ended in another state."}, "notes": ["A learned potential took the relaxation's first steps, and DFT finished it. No distortion of lower symmetry was looked for, except any that an order of spins or orbitals brings, so the crystal may be unstable against one.", "The hull is built from a list of measured and predicted phases of these elements, in the same method. Most of those were relaxed by a learned potential and then loosely by DFT, which in a few left the potential's cell as it was."], "values": {"formation_energy_eV_per_atom": -0.378, "energy_above_hull_meV_per_atom": 107, "cohesive_energy_eV_per_atom": 5.17, "band_gap_eV": 0.98, "gap_is_direct": false, "least_direct_gap_eV": 2.75, "density_g_per_cm3": 2.96, "volume_Å3_per_atom": 11.72, "magnetic_order": "none", "dimensions_of_bonding": 3, "is_polar": false, "nearest_neighbours_Å": {"B–B": 1.77, "B–P": 1.96}, "neighbours": {"B": "1 B at 1.77 Å and 3 P at 1.96 Å", "P": "3 B at 1.96 Å and 1 P at 2.20 Å"}, "lowest_mixture_of_other_formulas": [{"formula": "B6P", "space_group": "R-3m", "share_of_atoms": 0.583, "formation_energy_eV_per_atom": -0.326, "structure_is_from": "the Materials Project"}, {"formula": "P", "share_of_atoms": 0.417}], "energy_above_that_mixture_meV_per_atom": -188}, "measured": ["Measured on BP (adamantine, F-43m): band gap 2.0 eV (300 K).", "Measured on BP (F-43m): band gap 2.1 eV.", "Measured on BP (zinc blende, F-43m): band gap 2.0 eV.", "Measured on BP (F-43m): cohesive energy 5.1 eV per atom (heats of formation).", "Measured on BP (F-43m): cohesive energy 229 kcal/mol (four-coordinate structure).", "Measured on BP (zincblende, F-43m): cohesive energy 5.2 eV per atom.", "Measured on BP (F-43m): density 2.9 g/cm³.", "Measured on BP (cubic, F-43m): density 2.97 g/cm³.", "Measured on BP (F-43m): formation enthalpy -115.5 kJ/mol (298 K, fluorine combustion calorimetry).", "Measured on BP (phase not stated): formation enthalpy -27.6 kcal/mol (298 K, crystalline, fluorine bomb calorimetry).", "Measured on BP (F-43m): formation enthalpy -115 kJ/mol (give or take 0.024, from β-rhombohedral boron and white phosphorus, at 298 K, by fluorine combustion calorimetry).", "Measured on BP (F-43m): smallest direct gap 4.25 eV (film, photo- and electroreflectance).", "Measured on BP (F-43m): volume 11.68 Å³/atom (diffraction)."], "structure": {"cell": {"a": 3.213, "c": 15.731}, "sites": [["B", "6c", 0, 0, 0.0564], ["P", "6c", 0, 0, 0.43]], "relaxed_in": "r²SCAN", "before_relaxation": {"source": "a calculated one from the Alexandria database", "space_group": "R-3m", "cell": {"a": 3.221, "c": 15.763}, "sites": [["B", "6c", 0, 0, 0.0563], ["P", "6c", 0, 0, 0.4298]]}}, "notes_on_the_results": {"notes": ["Through its 3 P, B shares corners with 6 B (B–P–B 110°).", "The formation energy is relative to α-rhombohedral B and black P (measured enthalpies usually start from red P or else from white P, which lies higher).", "The crystal lies 107 meV per atom above another structure of this formula, a measured one (COD 9008835) in space group F-43m. That structure has a formation energy of −0.484 eV per atom and 11.7 Å³ per atom, and is listed with 2 atoms in its primitive cell. On its own mesh of k-points, that structure's gap is 1.4 eV in r²SCAN.", "No moments survive from a start with parallel spins.", "The band gap is indirect, from Γ to a point near k = (0, 0.44, 1.22). The least direct gap lies at the zone-boundary point k = (0, 0.5, 1). Here k is in the reciprocal axes of the conventional cell.", "At its size, the gap in r²SCAN is typically 20 to 40% too narrow, by our tests, and can be under half the real one."]}, "run_times": {"relaxation_and_ground_state": ["The learned potential PET-MAD, first guess at the structure, which DFT may not use (4 atoms): 19 s on 4 vCPUs (AMD EPYC).", "r²SCAN single point, 2 runs (4 atoms): 5 s (196 k-points, spin-polarised) and 5 s (864 k-points) on 4 vCPUs (AMD EPYC).", "r²SCAN relaxation (4 atoms, 196 k-points, 6 steps): 5 s on 4 vCPUs (AMD EPYC).", "r²SCAN single point with band energies, 2 runs (4 atoms, 500 k-points): 6 s (bands at 19 k-points) and 7 s (bands at 301 k-points) on 4 vCPUs (AMD EPYC).", "Together these used 3.1 vCPU-minutes."]}}